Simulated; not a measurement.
{"formula": "NaAg2CuCl6", "space_group": "P1", "property": "effective masses", "method": {"name": "r²SCAN without spin–orbit coupling or phonons, as the bare bands' conductivity masses, averaged over each edge's carriers at 300 K", "program": "The DFT code and BoltzTraP2 26.3.1", "known_error": "We have no test on magnets, whose masses depend strongly on the functional."}, "notes": ["A carrier's mass is the harmonic mean over directions.", "The distance to the next band is the least at one k-point, among the states within 0.1 eV of the edge.", "The moments are held in their order, which a real crystal may have lost at 300 K. Another order, even of nearly the same energy, can halve or double a heavy mass.", "The remaining notes are on the crystal's structure and ground state.", "r²SCAN binds monovalent Cu in halides too weakly against divalent Cu and the metal, by 0.3 to 0.5 eV for each Cu atom in our tests against measurement. So it makes the real CuCl, CuBr and CuI unstable, and halides with less Cu too stable.", "r²SCAN can choose the wrong magnetic order, or give one to a crystal that really has none."], "caution": "Some of these results are doubtful; see the notes after them.", "values": {"electron_mass_mₑ": 2.7, "electron_masses_by_direction_mₑ": {"at 9° from [11−1]": 1.1, "at 6° from [1−11]": 7.7, "at 22° from [011]": 14}, "electron_density_of_states_mass_mₑ": 4.2, "effective_density_of_conduction_states_at_300_K_per_cm3": 2.2e+20, "distance_to_the_next_conduction_band_of_its_spin_eV": 0.41, "hole_mass_mₑ": 2.7, "hole_masses_by_direction_mₑ": {"at 8° from c": 1.4, "at 11° from a": 3.5, "at 7° from the normal to the ac plane": 11}, "hole_density_of_states_mass_mₑ": 4.8, "effective_density_of_valence_states_at_300_K_per_cm3": 2.6e+20, "distance_to_the_next_valence_band_of_its_spin_eV": 0.12}, "structure": {"cell": {"a": 6.44, "b": 6.511, "c": 6.948, "alpha": 62.44, "beta": 88.44, "gamma": 65.8}, "sites": [["Na", "1a", 0, 0, 0], ["Ag", "1a", 0.298, 0.3988, 0.8911], ["Ag", "1a", 0.8034, 0.3866, 0.4251], ["Cu", "1a", 0.4797, 0.0217, 0.463], ["Cl", "1a", 0.0697, 0.5056, 0.186], ["Cl", "1a", 0.2654, 0.8657, 0.7001], ["Cl", "1a", 0.4079, 0.8944, 0.2262], ["Cl", "1a", 0.5764, 0.1694, 0.6794], ["Cl", "1a", 0.6844, 0.2114, 0.2159], ["Cl", "1a", 0.8993, 0.509, 0.6844]], "relaxed_in": "r²SCAN", "starting_structure": "a calculated one from the Alexandria database"}, "ground_state": {"method": "r²SCAN", "program": "dft", "energy_above_hull_meV_per_atom": 36, "magnetic_order": "antiferromagnetic"}, "notes_on_the_results": {"notes": ["The gap of these bands, 0.19 eV, is well under HSE06's, 0.96, but HSE06 can overstate the gaps of such compounds, so either may be the nearer.", "The real crystal may be a metal, without these band edges.", "The magnetic cell is twice as large as the crystal's primitive cell. That folds the bands, so the next band can be the same one, brought from another wavevector.", "The remaining notes are on the crystal's structure and ground state.", "Without a U, the gap in r²SCAN of a compound with moments on an open d shell can be several times too narrow."]}, "run_times": {"this_property": ["r²SCAN single point with band energies, 6 runs (20 atoms, 224 k-points, spin-polarised): from 79 s (bands at 64 k-points) to 5.9 min (bands at 320 k-points) on 16 vCPUs (Intel Xeon), summing to 22 min.", "BoltzTraP2, band interpolation and Boltzmann transport (20 atoms, 8 bands, 592 irreducible k-points): 5 s on 4 vCPUs (Intel Xeon).", "Together these used 5.9 vCPU-hours."]}}